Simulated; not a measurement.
{"material": "Ir on Ga₂AsP(001)", "family": "semiconductors under one contact", "design": {"semiconductor": "Ga2AsP", "face": "(001)", "contact": "Ir"}, "name": "Ir on Ga₂AsP(001)", "semiconductor": "Ga2AsP", "semiconductor_face": "(001)", "contact": "Ir", "contact_structure": "fcc", "contact_space_group": "Fm-3m", "spin": "none, so any magnetic order is left out", "terminating_element": null, "segregated_element": null, "method": "Periodic cells of alternating semiconductor and contact, each with two interfaces and its own orientation of the contact, which takes the strain. The learned potential PET-MAD chose each cell's endings and arrangement. Our DFT code then relaxed all but the semiconductor's middle in r²SCAN (PAW, 480 eV). A barrier joins r²SCAN's Fermi level to the bulk's HSE06 band edges through the electrostatic potential in that middle, with spin–orbit coupling in the valence edge. It and the interface energy are means of the cell's two interfaces. The interface energy is against the bulk semiconductor and the strained contact, whose strain energy is the learned potential's, at the chemical potentials given, which are in the middle of any range that is left free, and against the pure element for any added atoms. That with no reservoir has each cell at the potentials that favour it least, of those that the two crystals allow with the difference between the two mixed elements held as given. A relaxation has settled once its forces are under 0.12 eV/Å and the next step promises under 0.03 eV, or once they are under 0.35 eV/Å and two steps have gained under 0.03 eV.", "check_against_measurements": {"summary": "The calculated electron barriers were compared with 84 published values, for cleanly laid metals and a few silicides on 16 semiconductors, and their difference between two semiconductors under one contact was 0.42 eV off (root mean square), or 0.38 eV without two partly finished cases. Diamond, SiC, GaN and ZnO were then set aside, as their barriers had been 0.6 to 1.2 eV off in separate checks of changing the contact, and on the other eleven it was 0.30 eV off, against 0.58 eV for predicting none, with barriers that were 0.16 eV too low on average, and nearly 0.4 eV on ZnS, ZnTe and CdTe. The difference between two contacts on one III–V crystal was worse than predicting none, and so was that between two nitrides or other such compounds on Si or Ge. On Ge, counting a later comparison, six of the seven contacts that were calculated under 0.35 eV measure 0.49 to 0.60. The ordered alloys, InAs, GaSb, AlSb, AlP, BP, BAs, BeTe, CdSe, the polar faces of CdS, compound contacts on any of these but Si and Ge, hole barriers, interface energies and the effect of changing the face are unchecked.", "properties": {"electron barrier": {"bar": "missed, with an error in a change of 0.42 eV, against a bar of 0.40 and 1.50 for predicting no change, once two partly finished cases are counted", "least_change_taken_as_resolved": "0.45 eV"}}, "failed": {"a barrier's change between two contacts on one III–V crystal": "an error in a change of 0.22 eV, against a bar of 0.40 and 0.17 for predicting no change", "a barrier's change between two nitrides or other such compounds on Si or Ge": "an error in a change of 0.36 eV, against a bar of 0.40 and 0.26 for predicting no change"}}, "notes": ["arsenic's chemical potential is against its layers as r²SCAN relaxed them, which lie much further apart than in grey arsenic", "every interface is clean and at 0 K; the search lets the outer 3 to 4 Å of each crystal mix, which for a reactive metal can take up most or all of the contact, as that may be only 11 Å thick", "the search is short and can miss the lowest arrangement, and the barriers have no image lowering or band bending", "the k-mesh is shifted to leave out the zone's centre, so states at a band's very edge aren't sampled; a negative barrier means that the Fermi level lies in the band, and its size is rough", "VASP supplied the band edges' small steps from the k-mesh to the true extrema, and the spin–orbit shift", "the two mixed elements' chemical potentials differ as the energies of formation of GaAs and GaP do, or as nearly as the contact allows", "Ga₂AsP is an ordered crystal, which stands for the alloy with equal parts"], "caution": "Some of these results are doubtful; see the notes after them.", "electron_barrier_eV": 1.16, "hole_barrier_eV": 0.65, "hse06_band_gap_eV": 1.81, "interface_energy_J_per_m2": 0.9, "interface_energy_with_no_reservoir_J_per_m2": 1.01, "values_are": "means over the cells", "cells_without_a_result": 0, "barrier_standard_error_eV": 0.13, "barrier_standard_error_is": "from the difference between a cell's two interfaces", "chemical_potentials_against_the_elements_eV": {"Ga": -0.44, "As": -0.44, "P": -0.59, "Ir": 0.0}, "cells": [{"contact_face": "(100)", "contact_strains_percent": [2.2, 2.2], "area_angstrom2": 61.8, "formula": "As20Ga40Ir56P22", "electron_barrier_eV": 1.04, "hole_barrier_eV": 0.77, "interface_energy_J_per_m2": 0.82, "rough_electron_barriers_at_the_semiconductors_upper_and_lower_faces_from_the_field_in_its_middle_eV": [1.48, 0.59], "k_mesh": [4, 4, 1], "largest_force_eV_per_angstrom": 0.058, "relaxation_settled": true, "thickest_mixed_layer_angstrom": 0.0, "contact_atoms": 56, "contact_atoms_over_3.6_angstrom_from_the_semiconductors": 34, "structure_from_the_learned_potential": {"lattice_angstrom": [[7.861, 0.0, 0.0], [0.0, 7.861, 0.0], [1.986, 0.007, 41.389]], "species": ["Ir", "Ir", "Ir", "Ir", "Ir", "Ir", "Ir", "Ir", "Ir", "Ir", "Ir", "Ir", "Ir", "Ir", "Ir", "Ir", "P", "P", "P", "P", "Ga", "Ga", "Ga", "Ga", "As", "As", "As", "As", "Ga", "Ga", "Ga", "Ga", "P", "P", "P", "P", "Ga", "Ga", "Ga", "Ga", "As", "As", "As", "As", "Ga", "Ga", "Ga", "Ga", "P", "P", "P", "P", "Ga", "Ga", "Ga", "Ga", "As", "As", "As", "As", "Ga", "Ga", "Ga", "Ga", "P", "P", "P", "P", "Ga", "Ga", "Ga", "Ga", "As", "As", "As", "As", "Ga", "Ga", "Ga", "Ga", "P", "P", "P", "P", "Ga", "Ga", "Ga", "Ga", "As", "As", "As", "As", "Ga", "Ga", "Ga", "Ga", "P", "P", "Ir", "Ir", "Ir", "Ir", "Ir", "Ir", "Ir", "Ir", "Ir", "Ir", "Ir", "Ir", "Ir", "Ir", "Ir", "Ir", "Ir", "Ir", "Ir", "Ir", "Ir", "Ir", "Ir", "Ir", "Ir", "Ir", "Ir", "Ir", "Ir", "Ir", "Ir", "Ir", "Ir", "Ir", "Ir", "Ir", "Ir", "Ir", "Ir", "Ir"], "cartesian_positions_angstrom": [[1.965, 3.92, -15.871], [5.895, 7.851, -15.87], [5.895, 3.92, -15.871], [1.964, 7.851, -15.87], [-0.002, 1.956, -15.824], [-0.002, 5.886, -15.824], [3.928, 5.886, -15.824], [3.929, 1.956, -15.824], [5.898, 1.958, -13.918], [1.968, 5.888, -13.918], [5.898, 5.888, -13.918], [1.968, 1.958, -13.918], [0.002, 3.923, -13.862], [3.932, 7.854, -13.86], [0.002, 7.854, -13.859], [3.932, 3.923, -13.86], [5.897, 7.853, -12.599], [1.967, 7.853, -12.599], [5.898, 3.922, -12.599], [1.966, 3.922, -12.599], [3.933, 3.929, -11.162], [0.002, 7.86, -11.161], [3.933, 7.86, -11.161], [0.002, 3.929, -11.161], [3.931, 1.963, -9.746], [0.0, 1.963, -9.746], [3.931, 5.893, -9.746], [0.0, 5.894, -9.746], [5.896, 5.895, -8.299], [1.965, 1.964, -8.3], [5.896, 1.964, -8.299], [1.966, 5.895, -8.299], [5.895, -0.002, -6.966], [5.895, 3.929, -6.966], [1.965, 7.86, -6.966], [1.965, 3.929, -6.966], [0.0, 0.0, -5.61], [7.861, 3.931, -5.61], [3.93, 7.862, -5.61], [3.93, 3.931, -5.61], [0.0, 1.965, -4.171], [0.0, 5.896, -4.171], [3.93, 1.965, -4.171], [3.93, 5.896, -4.171], [5.896, 1.965, -2.731], [5.896, 5.896, -2.731], [1.965, 1.965, -2.731], [1.965, 5.896, -2.731], [5.896, 0.0, -1.39], [5.896, 3.931, -1.39], [1.965, 7.862, -1.39], [1.965, 3.931, -1.39], [0.0, 0.0, -0.048], [7.861, 3.931, -0.048], [3.93, 7.862, -0.048], [3.93, 3.931, -0.048], [0.0, 1.965, 1.39], [0.0, 5.896, 1.39], [3.93, 1.965, 1.39], [3.93, 5.896, 1.39], [5.896, 1.965, 2.83], [5.896, 5.896, 2.83], [1.965, 1.965, 2.83], [1.965, 5.896, 2.83], [5.896, 0.0, 4.172], [5.896, 3.931, 4.172], [1.965, 7.862, 4.172], [1.965, 3.931, 4.172], [0.0, 0.0, 5.513], [7.861, 3.931, 5.513], [3.93, 7.862, 5.513], [3.93, 3.931, 5.513], [-0.001, 1.957, 6.947], [-0.0, 5.903, 6.947], [3.929, 1.958, 6.947], [3.929, 5.903, 6.947], [5.894, 1.947, 8.391], [5.895, 5.915, 8.391], [1.964, 1.947, 8.391], [1.965, 5.915, 8.392], [5.895, 3.93, 9.692], [1.965, 3.93, 9.693], [5.894, 7.861, 9.775], [1.964, 7.861, 9.775], [3.93, 3.932, 11.027], [-0.001, 3.932, 11.027], [3.929, 7.862, 11.154], [-0.001, 7.862, 11.154], [3.93, 5.823, 12.562], [3.937, 2.04, 12.561], [0.005, 2.04, 12.561], [-0.002, 5.823, 12.562], [1.973, 2.356, 14.143], [1.966, 5.501, 14.144], [5.896, 5.507, 14.147], [5.904, 2.35, 14.147], [3.945, 7.854, 14.763], [0.021, 7.854, 14.763], [5.914, 7.857, 15.897], [1.984, 7.856, 15.91], [1.984, 3.928, 16.092], [5.914, 3.928, 16.093], [0.021, 1.954, 16.119], [3.952, 1.954, 16.119], [3.952, 5.898, 16.119], [0.02, 5.898, 16.119], [3.948, 3.925, 17.97], [0.018, 3.925, 17.97], [1.984, 1.965, 17.973], [5.915, 1.965, 17.973], [1.984, 5.888, 17.974], [5.914, 5.887, 17.974], [3.952, 7.857, 18.001], [0.018, 7.857, 18.001], [0.019, 1.948, 19.849], [5.915, 7.858, 19.871], [0.019, 5.905, 19.848], [5.914, 3.927, 19.853], [3.949, 1.948, 19.849], [1.984, 7.858, 19.871], [3.949, 5.905, 19.848], [1.984, 3.927, 19.853], [5.915, 1.972, 21.765], [3.95, 7.859, 21.757], [5.915, 5.883, 21.765], [3.949, 3.928, 21.772], [1.984, 1.972, 21.765], [0.02, 7.859, 21.757], [1.984, 5.883, 21.766], [0.019, 3.928, 21.772], [3.949, 1.958, 23.666], [1.985, 7.858, 23.682], [3.949, 5.898, 23.666], [1.984, 3.927, 23.676], [0.019, 1.958, 23.666], [5.915, 7.858, 23.682], [0.019, 5.898, 23.666], [5.915, 3.927, 23.676]]}, "structure_relaxed_in_r2scan": {"lattice_angstrom": [[7.861, 0.0, 0.0], [0.0, 7.861, 0.0], [1.984, 0.003, 41.315]], "species": ["Ir", "Ir", "Ir", "Ir", "Ir", "Ir", "Ir", "Ir", "Ir", "Ir", "Ir", "Ir", "Ir", "Ir", "Ir", "Ir", "P", "P", "P", "P", "Ga", "Ga", "Ga", "Ga", "As", "As", "As", "As", "Ga", "Ga", "Ga", "Ga", "P", "P", "P", "P", "Ga", "Ga", "Ga", "Ga", "As", "As", "As", "As", "Ga", "Ga", "Ga", "Ga", "P", "P", "P", "P", "Ga", "Ga", "Ga", "Ga", "As", "As", "As", "As", "Ga", "Ga", "Ga", "Ga", "P", "P", "P", "P", "Ga", "Ga", "Ga", "Ga", "As", "As", "As", "As", "Ga", "Ga", "Ga", "Ga", "P", "P", "P", "P", "Ga", "Ga", "Ga", "Ga", "As", "As", "As", "As", "Ga", "Ga", "Ga", "Ga", "P", "P", "Ir", "Ir", "Ir", "Ir", "Ir", "Ir", "Ir", "Ir", "Ir", "Ir", "Ir", "Ir", "Ir", "Ir", "Ir", "Ir", "Ir", "Ir", "Ir", "Ir", "Ir", "Ir", "Ir", "Ir", "Ir", "Ir", "Ir", "Ir", "Ir", "Ir", "Ir", "Ir", "Ir", "Ir", "Ir", "Ir", "Ir", "Ir", "Ir", "Ir"], "cartesian_positions_angstrom": [[1.967, 3.924, -15.828], [5.898, 7.854, -15.816], [5.898, 3.924, -15.828], [1.967, 7.854, -15.816], [0.002, 1.961, -15.785], [0.002, 5.887, -15.784], [3.932, 5.887, -15.784], [3.932, 1.961, -15.785], [5.898, 1.957, -13.885], [1.967, 5.89, -13.885], [5.898, 5.89, -13.885], [1.967, 1.957, -13.885], [0.002, 3.924, -13.839], [3.933, 7.855, -13.833], [0.002, 7.855, -13.833], [3.932, 3.924, -13.839], [5.898, 7.854, -12.579], [1.967, 7.854, -12.579], [5.898, 3.924, -12.58], [1.967, 3.924, -12.58], [3.933, 3.926, -11.16], [0.002, 7.857, -11.159], [3.933, 7.857, -11.159], [0.002, 3.926, -11.16], [3.932, 1.962, -9.756], [0.001, 1.962, -9.756], [3.932, 5.892, -9.756], [0.001, 5.892, -9.756], [5.896, 5.893, -8.307], [1.966, 1.963, -8.307], [5.896, 1.963, -8.307], [1.966, 5.893, -8.307], [5.896, -0.002, -6.966], [5.896, 3.928, -6.966], [1.965, 7.859, -6.966], [1.965, 3.928, -6.966], [0.0, 0.0, -5.61], [7.861, 3.931, -5.61], [3.93, 7.862, -5.61], [3.93, 3.931, -5.61], [0.0, 1.965, -4.171], [0.0, 5.896, -4.171], [3.93, 1.965, -4.171], [3.93, 5.896, -4.171], [5.896, 1.965, -2.731], [5.896, 5.896, -2.731], [1.965, 1.965, -2.731], [1.965, 5.896, -2.731], [5.896, 0.0, -1.39], [5.896, 3.931, -1.39], [1.965, 7.862, -1.39], [1.965, 3.931, -1.39], [0.0, 0.0, -0.048], [7.861, 3.931, -0.048], [3.93, 7.862, -0.048], [3.93, 3.931, -0.048], [0.0, 1.965, 1.39], [0.0, 5.896, 1.39], [3.93, 1.965, 1.39], [3.93, 5.896, 1.39], [5.896, 1.965, 2.83], [5.896, 5.896, 2.83], [1.965, 1.965, 2.83], [1.965, 5.896, 2.83], [5.896, 0.0, 4.172], [5.896, 3.931, 4.172], [1.965, 7.862, 4.172], [1.965, 3.931, 4.172], [0.0, 0.0, 5.513], [7.861, 3.931, 5.513], [3.93, 7.862, 5.513], [3.93, 3.931, 5.513], [-0.0, 1.958, 6.948], [-0.0, 5.903, 6.948], [3.93, 1.958, 6.949], [3.93, 5.903, 6.948], [5.895, 1.946, 8.397], [5.895, 5.914, 8.397], [1.964, 1.946, 8.397], [1.965, 5.914, 8.397], [5.894, 3.93, 9.692], [1.964, 3.93, 9.692], [5.895, 7.86, 9.776], [1.965, 7.86, 9.776], [3.929, 3.929, 11.02], [-0.002, 3.929, 11.02], [3.93, 7.86, 11.152], [-0.0, 7.86, 11.152], [3.932, 5.824, 12.561], [3.933, 2.034, 12.561], [0.003, 2.034, 12.561], [0.002, 5.824, 12.561], [1.97, 2.373, 14.138], [1.97, 5.484, 14.139], [5.9, 5.485, 14.139], [5.901, 2.372, 14.138], [3.951, 7.858, 14.775], [0.021, 7.858, 14.775], [5.917, 7.858, 16.0], [1.986, 7.857, 16.001], [1.986, 3.927, 16.091], [5.916, 3.927, 16.091], [0.022, 1.942, 16.169], [3.952, 1.942, 16.169], [3.952, 5.912, 16.169], [0.022, 5.912, 16.169], [3.951, 3.927, 17.986], [0.02, 3.927, 17.986], [1.986, 1.975, 17.984], [5.916, 1.975, 17.984], [1.986, 5.879, 17.984], [5.916, 5.879, 17.984], [3.952, 7.858, 18.04], [0.021, 7.858, 18.04], [0.021, 1.964, 19.862], [5.917, 7.858, 19.862], [0.02, 5.89, 19.862], [5.916, 3.927, 19.844], [3.951, 1.964, 19.862], [1.986, 7.858, 19.862], [3.951, 5.89, 19.862], [1.986, 3.927, 19.844], [5.916, 1.968, 21.767], [3.951, 7.858, 21.768], [5.916, 5.886, 21.767], [3.951, 3.927, 21.77], [1.986, 1.968, 21.767], [0.021, 7.858, 21.768], [1.986, 5.886, 21.767], [0.021, 3.927, 21.77], [3.951, 1.953, 23.668], [1.986, 7.858, 23.672], [3.951, 5.901, 23.668], [1.986, 3.927, 23.663], [0.021, 1.953, 23.668], [5.916, 7.858, 23.672], [0.021, 5.901, 23.668], [5.916, 3.927, 23.663]]}}, {"contact_face": "(100)", "contact_strains_percent": [2.2, 2.2], "area_angstrom2": 77.2, "formula": "As23Ga47Ir70P23", "electron_barrier_eV": 1.28, "hole_barrier_eV": 0.53, "interface_energy_J_per_m2": 0.92, "rough_electron_barriers_at_the_semiconductors_upper_and_lower_faces_from_the_field_in_its_middle_eV": [1.2, 1.36], "k_mesh": [4, 4, 1], "largest_force_eV_per_angstrom": 0.045, "relaxation_settled": true, "thickest_mixed_layer_angstrom": 0.0, "contact_atoms": 70, "contact_atoms_over_3.6_angstrom_from_the_semiconductors": 40, "structure_from_the_learned_potential": {"lattice_angstrom": [[-7.861, 3.931, 0.0], [-3.93, -7.861, 0.0], [-0.164, 3.06, 38.627]], "species": ["Ir", "Ir", "Ir", "Ir", "Ir", "Ir", "Ir", "Ir", "Ir", "Ir", "Ir", "Ir", "Ir", "Ir", "Ir", "Ir", "Ir", "Ir", "Ir", "Ir", "P", "P", "P", "Ga", "Ga", "Ga", "Ga", "Ga", "Ga", "As", "As", "As", "As", "As", "Ga", "Ga", "Ga", "Ga", "Ga", "P", "P", "P", "P", "P", "Ga", "Ga", "Ga", "Ga", "Ga", "As", "As", "As", "As", "As", "Ga", "Ga", "Ga", "Ga", "Ga", "P", "P", "P", "P", "P", "Ga", "Ga", "Ga", "Ga", "Ga", "As", "As", "As", "As", "As", "Ga", "Ga", "Ga", "Ga", "Ga", "P", "P", "P", "P", "P", "Ga", "Ga", "Ga", "Ga", "Ga", "As", "As", "As", "As", "As", "Ga", "Ga", "Ga", "Ga", "Ga", "P", "P", "P", "P", "P", "Ga", "Ga", "Ga", "Ga", "Ga", "Ga", "As", "As", "As", "Ir", "Ir", "Ir", "Ir", "Ir", "Ir", "Ir", "Ir", "Ir", "Ir", "Ir", "Ir", "Ir", "Ir", "Ir", "Ir", "Ir", "Ir", "Ir", "Ir", "Ir", "Ir", "Ir", "Ir", "Ir", "Ir", "Ir", "Ir", "Ir", "Ir", "Ir", "Ir", "Ir", "Ir", "Ir", "Ir", "Ir", "Ir", "Ir", "Ir", "Ir", "Ir", "Ir", "Ir", "Ir", "Ir", "Ir", "Ir", "Ir", "Ir"], "cartesian_positions_angstrom": [[-9.311, -3.6, -15.617], [-6.521, -3.974, -15.601], [-5.758, 1.52, -15.58], [-8.968, -0.815, -15.587], [-6.111, -1.206, -15.584], [-3.776, -4.326, -15.552], [-2.966, 1.085, -15.522], [-4.202, -7.14, -15.511], [-3.313, -1.63, -15.515], [-8.537, 1.904, -15.485], [-10.491, -2.019, -13.733], [-7.725, -2.395, -13.752], [-7.334, 0.278, -13.721], [-4.947, -2.743, -13.691], [-4.572, -0.042, -13.655], [-8.124, -5.147, -13.614], [-5.342, -5.504, -13.576], [-6.943, 3.089, -13.514], [-1.764, -0.419, -13.463], [-2.173, -3.272, -13.457], [-6.456, -3.833, -12.374], [-9.34, -3.464, -12.354], [-5.867, 1.348, -12.311], [-3.462, -1.621, -11.96], [-3.018, 1.144, -11.932], [-3.646, -4.536, -11.818], [-8.42, 0.112, -11.497], [-0.32, -0.226, -11.374], [-7.879, -3.82, -10.48], [-3.922, -6.045, -9.894], [-7.982, 1.877, -9.773], [-3.919, -2.32, -9.737], [-3.862, 1.786, -9.687], [-7.909, -1.613, -9.657], [-5.852, -1.874, -8.35], [-5.981, 1.9, -8.357], [-2.026, -1.979, -8.286], [-9.887, -1.947, -8.301], [-5.817, -5.884, -8.3], [-9.825, -3.958, -7.004], [-1.99, -3.937, -6.919], [-5.891, -3.89, -6.985], [-5.884, 0.015, -6.93], [-1.955, 0.001, -6.949], [-7.861, -3.931, -5.61], [-7.861, 0.0, -5.61], [-3.93, -3.931, -5.61], [-3.93, 0.0, -5.61], [0.0, 0.0, -5.61], [-7.861, -1.965, -4.171], [-7.861, 1.965, -4.171], [-3.93, -1.965, -4.171], [-3.93, 1.965, -4.171], [-3.93, -5.896, -4.171], [-9.826, -1.965, -2.731], [-1.965, -1.965, -2.731], [-5.896, -1.965, -2.731], [-5.896, 1.965, -2.731], [-5.896, -5.896, -2.731], [-9.826, -3.931, -1.39], [-1.965, -3.931, -1.39], [-5.896, -3.931, -1.39], [-5.896, 0.0, -1.39], [-1.965, 0.0, -1.39], [-7.861, -3.931, -0.048], [-7.861, 0.0, -0.048], [-3.93, -3.931, -0.048], [-3.93, 0.0, -0.048], [0.0, 0.0, -0.048], [-7.861, -1.965, 1.39], [-7.861, 1.965, 1.39], [-3.93, -1.965, 1.39], [-3.93, 1.965, 1.39], [-3.93, -5.896, 1.39], [-9.826, -1.965, 2.83], [-1.965, -1.965, 2.83], [-5.896, -1.965, 2.83], [-5.896, 1.965, 2.83], [-5.896, -5.896, 2.83], [-9.826, -3.931, 4.172], [-1.965, -3.931, 4.172], [-5.896, -3.931, 4.172], [-5.896, 0.0, 4.172], [-1.965, 0.0, 4.172], [-7.861, -3.931, 5.513], [-7.861, 0.0, 5.513], [-3.93, -3.931, 5.513], [-3.93, 0.0, 5.513], [0.0, 0.0, 5.513], [-7.87, -1.977, 6.949], [-7.844, 1.952, 6.919], [-3.879, -1.975, 6.984], [-3.956, 1.964, 6.998], [-3.918, -5.867, 6.914], [-5.861, -5.816, 8.363], [-5.891, -2.083, 8.369], [-9.841, -1.881, 8.396], [-5.968, 2.059, 8.44], [-1.856, -2.025, 8.436], [-1.603, 0.055, 9.613], [-6.033, -0.107, 9.668], [-9.927, -3.796, 9.769], [-2.264, -3.929, 9.753], [-6.083, -3.954, 9.882], [-3.806, 0.024, 10.199], [-8.122, -3.584, 11.294], [-3.821, -7.29, 11.417], [-4.613, -4.257, 11.726], [-6.667, -0.907, 11.879], [-9.476, -0.44, 11.91], [-6.515, 1.959, 12.06], [-3.736, -1.481, 12.148], [-3.399, 1.522, 12.157], [-3.267, -5.672, 13.352], [-8.253, -2.154, 13.371], [-8.679, -4.826, 13.489], [-5.478, -2.527, 13.545], [-5.112, 0.256, 13.572], [-7.877, 0.642, 13.63], [-7.551, 3.423, 13.673], [-2.358, -0.136, 13.715], [-2.697, -2.927, 13.716], [-5.91, -5.211, 13.727], [-9.856, -3.24, 15.427], [-9.44, -0.624, 15.471], [-7.117, -3.644, 15.461], [-6.735, -0.966, 15.475], [-4.29, -4.087, 15.508], [-6.303, 1.838, 15.507], [-1.164, -1.734, 15.536], [-4.713, -6.757, 15.534], [-3.953, -1.326, 15.537], [-3.581, 1.456, 15.548], [-7.486, 3.421, 17.378], [-8.686, -4.838, 17.375], [-5.93, -5.21, 17.388], [-3.151, -5.633, 17.411], [-7.873, 0.613, 17.389], [-5.153, 0.246, 17.37], [-2.383, -0.133, 17.366], [-8.268, -2.136, 17.39], [-5.514, -2.497, 17.365], [-2.738, -2.903, 17.401], [-6.316, 1.839, 19.29], [-3.582, 1.443, 19.272], [-4.75, -6.81, 19.28], [-9.837, -3.269, 19.306], [-6.687, -0.938, 19.296], [-3.938, -1.329, 19.27], [-1.189, -1.701, 19.28], [-7.086, -3.677, 19.3], [-4.343, -4.083, 19.288], [-9.444, -0.538, 19.306], [-5.118, 0.284, 21.171], [-2.396, -0.128, 21.154], [-7.516, 3.397, 21.201], [-8.632, -4.85, 21.199], [-5.518, -2.492, 21.219], [-2.807, -2.894, 21.182], [-7.877, 0.652, 21.2], [-5.882, -5.249, 21.199], [-3.173, -5.655, 21.21], [-8.251, -2.12, 21.214]]}, "structure_relaxed_in_r2scan": {"lattice_angstrom": [[-7.861, 3.931, 0.0], [-3.93, -7.861, 0.0], [-0.16, 3.038, 38.54]], "species": ["Ir", "Ir", "Ir", "Ir", "Ir", "Ir", "Ir", "Ir", "Ir", "Ir", "Ir", "Ir", "Ir", "Ir", "Ir", "Ir", "Ir", "Ir", "Ir", "Ir", "P", "P", "P", "Ga", "Ga", "Ga", "Ga", "Ga", "Ga", "As", "As", "As", "As", "As", "Ga", "Ga", "Ga", "Ga", "Ga", "P", "P", "P", "P", "P", "Ga", "Ga", "Ga", "Ga", "Ga", "As", "As", "As", "As", "As", "Ga", "Ga", "Ga", "Ga", "Ga", "P", "P", "P", "P", "P", "Ga", "Ga", "Ga", "Ga", "Ga", "As", "As", "As", "As", "As", "Ga", "Ga", "Ga", "Ga", "Ga", "P", "P", "P", "P", "P", "Ga", "Ga", "Ga", "Ga", "Ga", "As", "As", "As", "As", "As", "Ga", "Ga", "Ga", "Ga", "Ga", "P", "P", "P", "P", "P", "Ga", "Ga", "Ga", "Ga", "Ga", "Ga", "As", "As", "As", "Ir", "Ir", "Ir", "Ir", "Ir", "Ir", "Ir", "Ir", "Ir", "Ir", "Ir", "Ir", "Ir", "Ir", "Ir", "Ir", "Ir", "Ir", "Ir", "Ir", "Ir", "Ir", "Ir", "Ir", "Ir", "Ir", "Ir", "Ir", "Ir", "Ir", "Ir", "Ir", "Ir", "Ir", "Ir", "Ir", "Ir", "Ir", "Ir", "Ir", "Ir", "Ir", "Ir", "Ir", "Ir", "Ir", "Ir", "Ir", "Ir", "Ir"], "cartesian_positions_angstrom": [[-9.313, -3.577, -15.562], [-6.513, -3.963, -15.555], [-5.759, 1.534, -15.552], [-8.958, -0.788, -15.552], [-6.113, -1.197, -15.555], [-3.765, -4.324, -15.516], [-2.968, 1.116, -15.498], [-4.203, -7.117, -15.5], [-3.332, -1.619, -15.499], [-8.541, 1.927, -15.467], [-10.492, -1.999, -13.699], [-7.733, -2.383, -13.715], [-7.331, 0.29, -13.697], [-4.939, -2.738, -13.666], [-4.569, -0.021, -13.648], [-8.128, -5.131, -13.596], [-5.345, -5.494, -13.566], [-6.927, 3.089, -13.524], [-1.761, -0.423, -13.478], [-2.173, -3.24, -13.453], [-6.458, -3.82, -12.371], [-9.354, -3.446, -12.349], [-5.872, 1.345, -12.273], [-3.47, -1.598, -11.945], [-2.99, 1.134, -11.933], [-3.633, -4.541, -11.796], [-8.407, 0.05, -11.476], [-0.32, -0.248, -11.373], [-7.881, -3.824, -10.468], [-3.926, -6.077, -9.893], [-7.975, 1.856, -9.779], [-3.919, -2.359, -9.733], [-3.867, 1.786, -9.687], [-7.909, -1.631, -9.63], [-5.838, -1.876, -8.33], [-5.984, 1.903, -8.347], [-2.023, -1.985, -8.281], [-9.897, -1.958, -8.282], [-5.819, -5.883, -8.29], [-9.827, -3.962, -6.992], [-1.99, -3.938, -6.918], [-5.891, -3.892, -6.979], [-5.886, 0.017, -6.927], [-1.953, -0.001, -6.951], [-7.861, -3.931, -5.61], [-7.861, 0.0, -5.61], [-3.93, -3.931, -5.61], [-3.93, 0.0, -5.61], [0.0, 0.0, -5.61], [-7.861, -1.965, -4.171], [-7.861, 1.965, -4.171], [-3.93, -1.965, -4.171], [-3.93, 1.965, -4.171], [-3.93, -5.896, -4.171], [-9.826, -1.965, -2.731], [-1.965, -1.965, -2.731], [-5.896, -1.965, -2.731], [-5.896, 1.965, -2.731], [-5.896, -5.896, -2.731], [-9.826, -3.931, -1.39], [-1.965, -3.931, -1.39], [-5.896, -3.931, -1.39], [-5.896, 0.0, -1.39], [-1.965, 0.0, -1.39], [-7.861, -3.931, -0.048], [-7.861, 0.0, -0.048], [-3.93, -3.931, -0.048], [-3.93, 0.0, -0.048], [0.0, 0.0, -0.048], [-7.861, -1.965, 1.39], [-7.861, 1.965, 1.39], [-3.93, -1.965, 1.39], [-3.93, 1.965, 1.39], [-3.93, -5.896, 1.39], [-9.826, -1.965, 2.83], [-1.965, -1.965, 2.83], [-5.896, -1.965, 2.83], [-5.896, 1.965, 2.83], [-5.896, -5.896, 2.83], [-9.826, -3.931, 4.172], [-1.965, -3.931, 4.172], [-5.896, -3.931, 4.172], [-5.896, 0.0, 4.172], [-1.965, 0.0, 4.172], [-7.861, -3.931, 5.513], [-7.861, 0.0, 5.513], [-3.93, -3.931, 5.513], [-3.93, 0.0, 5.513], [0.0, 0.0, 5.513], [-7.876, -1.976, 6.957], [-7.842, 1.954, 6.926], [-3.886, -1.973, 6.988], [-3.964, 1.967, 6.995], [-3.924, -5.868, 6.918], [-5.875, -5.801, 8.365], [-5.895, -2.077, 8.378], [-9.853, -1.884, 8.406], [-5.965, 2.06, 8.448], [-1.862, -2.037, 8.437], [-1.614, 0.063, 9.602], [-6.019, -0.098, 9.679], [-9.94, -3.801, 9.787], [-2.31, -3.93, 9.763], [-6.105, -3.946, 9.898], [-3.798, 0.014, 10.209], [-8.135, -3.583, 11.312], [-3.87, -7.301, 11.418], [-4.614, -4.264, 11.735], [-6.678, -0.929, 11.907], [-9.463, -0.438, 11.908], [-6.516, 1.949, 12.075], [-3.735, -1.471, 12.168], [-3.402, 1.536, 12.165], [-3.239, -5.677, 13.357], [-8.266, -2.163, 13.402], [-8.69, -4.836, 13.537], [-5.47, -2.534, 13.551], [-5.106, 0.258, 13.592], [-7.877, 0.63, 13.634], [-7.553, 3.426, 13.672], [-2.354, -0.131, 13.72], [-2.701, -2.946, 13.707], [-5.894, -5.216, 13.719], [-9.838, -3.232, 15.435], [-9.438, -0.592, 15.486], [-7.1, -3.646, 15.467], [-6.717, -0.958, 15.478], [-4.3, -4.094, 15.498], [-6.303, 1.832, 15.497], [-1.162, -1.731, 15.526], [-4.691, -6.77, 15.526], [-3.947, -1.339, 15.518], [-3.571, 1.456, 15.524], [-7.471, 3.41, 17.358], [-8.68, -4.831, 17.35], [-5.928, -5.213, 17.362], [-3.146, -5.636, 17.379], [-7.865, 0.62, 17.358], [-5.149, 0.241, 17.343], [-2.37, -0.133, 17.336], [-8.259, -2.134, 17.364], [-5.511, -2.507, 17.347], [-2.732, -2.9, 17.372], [-6.302, 1.823, 19.251], [-3.572, 1.428, 19.246], [-4.742, -6.81, 19.247], [-9.832, -3.275, 19.276], [-6.679, -0.932, 19.274], [-3.93, -1.323, 19.232], [-1.191, -1.705, 19.259], [-7.092, -3.684, 19.267], [-4.333, -4.084, 19.254], [-9.447, -0.539, 19.274], [-5.121, 0.276, 21.143], [-2.385, -0.133, 21.134], [-7.506, 3.391, 21.159], [-8.629, -4.85, 21.167], [-5.509, -2.501, 21.173], [-2.797, -2.897, 21.148], [-7.874, 0.641, 21.173], [-5.884, -5.253, 21.16], [-3.176, -5.664, 21.17], [-8.245, -2.12, 21.177]]}}, {"contact_face": "(110)", "contact_strains_percent": [2.2, -3.6], "area_angstrom2": 61.8, "formula": "As18Ga36Ir59P22", "electron_barrier_eV": 1.19, "hole_barrier_eV": 0.62, "interface_energy_J_per_m2": 0.85, "rough_electron_barriers_at_the_semiconductors_upper_and_lower_faces_from_the_field_in_its_middle_eV": [1.43, 0.95], "k_mesh": [4, 4, 1], "largest_force_eV_per_angstrom": 0.078, "relaxation_settled": true, "thickest_mixed_layer_angstrom": 3.9, "contact_atoms": 59, "contact_atoms_over_3.6_angstrom_from_the_semiconductors": 28, "structure_from_the_learned_potential": {"lattice_angstrom": [[7.861, 0.0, 0.0], [0.0, 7.861, 0.0], [3.091, 1.068, 39.346]], "species": ["Ir", "Ir", "Ir", "Ir", "Ir", "Ir", "Ir", "P", "P", "P", "Ir", "Ir", "P", "Ir", "Ir", "Ir", "Ga", "Ir", "Ir", "Ga", "P", "Ga", "Ga", "Ir", "Ir", "Ir", "As", "As", "As", "As", "Ga", "Ga", "Ga", "Ga", "P", "P", "P", "P", "Ga", "Ga", "Ga", "Ga", "As", "As", "As", "As", "Ga", "Ga", "Ga", "Ga", "P", "P", "P", "P", "Ga", "Ga", "Ga", "Ga", "As", "As", "As", "As", "Ga", "Ga", "Ga", "Ga", "P", "P", "P", "P", "Ga", "Ga", "Ga", "Ga", "As", "As", "As", "As", "Ga", "Ga", "Ga", "Ga", "P", "P", "P", "P", "Ga", "Ga", "Ga", "Ga", "As", "As", "Ir", "Ir", "P", "Ir", "Ir", "Ir", "Ir", "Ir", "Ir", "Ir", "Ir", "Ir", "Ir", "Ir", "Ir", "Ir", "Ir", "Ir", "Ir", "Ir", "Ir", "Ir", "Ir", "Ir", "Ir", "Ir", "Ir", "Ir", "Ir", "Ir", "Ir", "Ir", "Ir", "Ir", "Ir", "Ir", "Ir", "Ir", "Ir", "Ir", "Ir", "Ir", "Ir"], "cartesian_positions_angstrom": [[6.875, 7.421, -16.335], [3.069, 2.22, -16.356], [6.926, 2.194, -16.381], [2.923, 4.757, -16.334], [6.886, 4.871, -16.35], [2.91, 7.468, -16.314], [4.934, 0.903, -14.786], [7.332, 3.475, -14.547], [3.114, 6.049, -14.504], [7.214, 0.831, -14.453], [5.034, 3.553, -14.856], [5.41, 6.159, -14.487], [2.684, 1.391, -14.315], [1.242, 4.742, -13.891], [1.292, 7.452, -13.936], [0.794, 2.113, -13.216], [7.235, 6.026, -12.775], [3.621, 2.201, -12.338], [3.741, 5.719, -12.241], [5.326, 0.009, -12.221], [2.206, 3.98, -12.005], [5.578, 3.905, -12.342], [2.469, 7.843, -11.679], [0.027, 0.167, -11.439], [0.068, 3.965, -11.348], [5.828, 1.944, -10.663], [3.756, 2.752, -9.868], [0.227, 2.026, -9.887], [-0.032, 6.004, -9.931], [3.866, 5.369, -9.786], [5.912, 5.842, -8.432], [1.885, 5.895, -8.422], [1.993, 2.018, -8.188], [5.976, 1.922, -8.231], [5.88, -0.067, -6.985], [5.908, 3.92, -6.966], [1.994, 7.838, -6.998], [1.943, 4.004, -6.931], [0.0, 0.0, -5.61], [7.861, 3.931, -5.61], [3.93, 7.862, -5.61], [3.93, 3.931, -5.61], [0.0, 1.965, -4.171], [0.0, 5.896, -4.171], [3.93, 1.965, -4.171], [3.93, 5.896, -4.171], [5.896, 1.965, -2.731], [5.896, 5.896, -2.731], [1.965, 1.965, -2.731], [1.965, 5.896, -2.731], [5.896, 0.0, -1.39], [5.896, 3.931, -1.39], [1.965, 7.862, -1.39], [1.965, 3.931, -1.39], [0.0, 0.0, -0.048], [7.861, 3.931, -0.048], [3.93, 7.862, -0.048], [3.93, 3.931, -0.048], [0.0, 1.965, 1.39], [0.0, 5.896, 1.39], [3.93, 1.965, 1.39], [3.93, 5.896, 1.39], [5.896, 1.965, 2.83], [5.896, 5.896, 2.83], [1.965, 1.965, 2.83], [1.965, 5.896, 2.83], [5.896, 0.0, 4.172], [5.896, 3.931, 4.172], [1.965, 7.862, 4.172], [1.965, 3.931, 4.172], [0.0, 0.0, 5.513], [7.861, 3.931, 5.513], [3.93, 7.862, 5.513], [3.93, 3.931, 5.513], [0.015, 1.964, 6.925], [0.009, 5.896, 6.984], [3.927, 1.964, 6.917], [3.902, 5.896, 6.963], [5.897, 1.966, 8.324], [1.978, 1.967, 8.367], [5.871, 5.895, 8.392], [1.969, 5.895, 8.478], [5.876, 0.035, 9.694], [5.878, 3.895, 9.697], [1.996, 3.869, 9.782], [1.993, 0.06, 9.78], [7.816, 0.31, 11.058], [7.821, 3.625, 11.058], [4.004, 0.368, 11.166], [4.007, 3.564, 11.169], [2.086, 5.897, 12.378], [6.046, 5.897, 12.39], [7.42, 1.965, 12.892], [3.98, 1.962, 13.09], [1.723, 1.958, 13.145], [0.159, 4.555, 13.415], [0.163, 7.238, 13.421], [4.111, 7.196, 13.476], [4.109, 4.592, 13.477], [6.009, 0.685, 14.76], [6.008, 3.246, 14.766], [2.114, 5.894, 14.849], [6.046, 5.897, 14.879], [2.146, 0.615, 14.913], [2.144, 3.31, 14.908], [0.152, 7.219, 16.208], [0.146, 4.572, 16.193], [4.1, 1.964, 16.214], [4.108, 4.591, 16.26], [4.113, 7.201, 16.258], [0.144, 1.964, 16.199], [6.068, 5.895, 17.595], [2.107, 5.895, 17.594], [6.06, 0.656, 17.541], [2.13, 0.655, 17.592], [6.059, 3.272, 17.534], [2.124, 3.273, 17.579], [4.09, 7.206, 18.955], [0.166, 7.205, 18.922], [4.091, 1.964, 18.928], [0.152, 1.963, 18.914], [4.082, 4.584, 18.949], [0.16, 4.586, 18.918], [2.113, 0.657, 20.305], [6.042, 0.65, 20.28], [2.123, 3.275, 20.28], [6.069, 3.274, 20.272], [2.127, 5.901, 20.297], [6.042, 5.901, 20.301], [0.142, 1.95, 21.59], [4.087, 1.971, 21.667], [0.158, 4.605, 21.602], [4.097, 4.572, 21.681], [0.124, 7.208, 21.644], [4.069, 7.208, 21.689]]}, "structure_relaxed_in_r2scan": {"lattice_angstrom": [[7.861, 0.0, 0.0], [0.0, 7.861, 0.0], [3.137, 1.035, 39.327]], "species": ["Ir", "Ir", "Ir", "Ir", "Ir", "Ir", "Ir", "P", "P", "P", "Ir", "Ir", "P", "Ir", "Ir", "Ir", "Ga", "Ir", "Ir", "Ga", "P", "Ga", "Ga", "Ir", "Ir", "Ir", "As", "As", "As", "As", "Ga", "Ga", "Ga", "Ga", "P", "P", "P", "P", "Ga", "Ga", "Ga", "Ga", "As", "As", "As", "As", "Ga", "Ga", "Ga", "Ga", "P", "P", "P", "P", "Ga", "Ga", "Ga", "Ga", "As", "As", "As", "As", "Ga", "Ga", "Ga", "Ga", "P", "P", "P", "P", "Ga", "Ga", "Ga", "Ga", "As", "As", "As", "As", "Ga", "Ga", "Ga", "Ga", "P", "P", "P", "P", "Ga", "Ga", "Ga", "Ga", "As", "As", "Ir", "Ir", "P", "Ir", "Ir", "Ir", "Ir", "Ir", "Ir", "Ir", "Ir", "Ir", "Ir", "Ir", "Ir", "Ir", "Ir", "Ir", "Ir", "Ir", "Ir", "Ir", "Ir", "Ir", "Ir", "Ir", "Ir", "Ir", "Ir", "Ir", "Ir", "Ir", "Ir", "Ir", "Ir", "Ir", "Ir", "Ir", "Ir", "Ir", "Ir", "Ir", "Ir"], "cartesian_positions_angstrom": [[6.839, 7.464, -16.331], [3.029, 2.255, -16.308], [6.866, 2.235, -16.369], [2.904, 4.792, -16.352], [6.863, 4.898, -16.323], [2.906, 7.495, -16.293], [4.901, 0.95, -14.793], [7.275, 3.47, -14.521], [3.1, 6.038, -14.508], [7.187, 0.836, -14.449], [4.97, 3.611, -14.794], [5.388, 6.23, -14.486], [2.632, 1.38, -14.3], [1.203, 4.726, -13.933], [1.249, 7.416, -13.961], [0.756, 2.096, -13.199], [7.221, 5.996, -12.755], [3.605, 2.112, -12.301], [3.696, 5.628, -12.28], [5.304, -0.032, -12.246], [2.145, 3.898, -12.052], [5.573, 3.856, -12.276], [2.41, 7.785, -11.7], [-0.035, 0.135, -11.393], [0.051, 3.96, -11.297], [5.809, 1.869, -10.666], [3.767, 2.743, -9.839], [0.234, 2.012, -9.865], [-0.011, 5.99, -9.925], [3.873, 5.322, -9.822], [5.908, 5.851, -8.442], [1.913, 5.893, -8.416], [1.998, 2.025, -8.167], [6.004, 1.947, -8.226], [5.881, -0.059, -6.989], [5.914, 3.944, -6.964], [1.998, 7.841, -6.997], [1.946, 4.006, -6.923], [0.0, 0.0, -5.61], [7.861, 3.931, -5.61], [3.93, 7.862, -5.61], [3.93, 3.931, -5.61], [0.0, 1.965, -4.171], [0.0, 5.896, -4.171], [3.93, 1.965, -4.171], [3.93, 5.896, -4.171], [5.896, 1.965, -2.731], [5.896, 5.896, -2.731], [1.965, 1.965, -2.731], [1.965, 5.896, -2.731], [5.896, 0.0, -1.39], [5.896, 3.931, -1.39], [1.965, 7.862, -1.39], [1.965, 3.931, -1.39], [0.0, 0.0, -0.048], [7.861, 3.931, -0.048], [3.93, 7.862, -0.048], [3.93, 3.931, -0.048], [0.0, 1.965, 1.39], [0.0, 5.896, 1.39], [3.93, 1.965, 1.39], [3.93, 5.896, 1.39], [5.896, 1.965, 2.83], [5.896, 5.896, 2.83], [1.965, 1.965, 2.83], [1.965, 5.896, 2.83], [5.896, 0.0, 4.172], [5.896, 3.931, 4.172], [1.965, 7.862, 4.172], [1.965, 3.931, 4.172], [0.0, 0.0, 5.513], [7.861, 3.931, 5.513], [3.93, 7.862, 5.513], [3.93, 3.931, 5.513], [0.008, 1.966, 6.928], [0.005, 5.896, 6.991], [3.92, 1.966, 6.919], [3.899, 5.896, 6.969], [5.889, 1.966, 8.33], [1.968, 1.965, 8.366], [5.864, 5.896, 8.406], [1.964, 5.897, 8.487], [5.861, 0.045, 9.711], [5.861, 3.887, 9.712], [1.98, 3.862, 9.785], [1.978, 0.07, 9.787], [7.8, 0.31, 11.07], [7.802, 3.623, 11.069], [3.977, 0.368, 11.177], [3.976, 3.566, 11.181], [2.126, 5.898, 12.396], [6.065, 5.896, 12.384], [7.423, 1.964, 12.901], [3.952, 1.964, 13.12], [1.706, 1.958, 13.154], [0.174, 4.57, 13.431], [0.169, 7.221, 13.444], [4.118, 7.197, 13.492], [4.122, 4.593, 13.499], [6.024, 0.684, 14.788], [6.036, 3.256, 14.792], [2.123, 5.894, 14.87], [6.064, 5.903, 14.892], [2.15, 0.623, 14.916], [2.147, 3.306, 14.913], [0.161, 7.216, 16.213], [0.155, 4.578, 16.208], [4.126, 1.968, 16.228], [4.116, 4.592, 16.25], [4.114, 7.205, 16.26], [0.157, 1.968, 16.229], [6.07, 5.896, 17.58], [2.128, 5.896, 17.592], [6.066, 0.658, 17.556], [2.141, 0.66, 17.6], [6.072, 3.273, 17.558], [2.145, 3.27, 17.586], [4.104, 7.206, 18.953], [0.174, 7.206, 18.928], [4.105, 1.965, 18.934], [0.162, 1.963, 18.919], [4.099, 4.586, 18.937], [0.17, 4.586, 18.931], [2.126, 0.66, 20.301], [6.054, 0.647, 20.307], [2.141, 3.287, 20.287], [6.081, 3.277, 20.285], [2.138, 5.903, 20.311], [6.061, 5.902, 20.294], [0.164, 1.953, 21.593], [4.106, 1.974, 21.647], [0.175, 4.6, 21.622], [4.112, 4.573, 21.657], [0.158, 7.202, 21.656], [4.091, 7.211, 21.683]]}}, {"contact_face": "(110)", "contact_strains_percent": [2.2, -3.6], "area_angstrom2": 61.8, "formula": "As16Ga36Ir52P21", "electron_barrier_eV": 1.14, "hole_barrier_eV": 0.67, "interface_energy_J_per_m2": 1.0, "rough_electron_barriers_at_the_semiconductors_upper_and_lower_faces_from_the_field_in_its_middle_eV": [1.06, 1.22], "depth_of_the_deepest_atom_whose_bonding_differs_from_the_bulks_angstrom": 4.6, "k_mesh": [6, 2, 1], "largest_force_eV_per_angstrom": 0.08, "relaxation_settled": true, "thickest_mixed_layer_angstrom": 2.6, "contact_atoms": 52, "contact_atoms_over_3.6_angstrom_from_the_semiconductors": 22, "structure_from_the_learned_potential": {"lattice_angstrom": [[3.93, 3.931, 0.0], [-7.861, 7.861, 0.0], [-2.242, 0.15, 36.394]], "species": ["Ir", "Ir", "Ir", "Ir", "Ir", "Ir", "Ir", "Ir", "Ir", "Ir", "Ir", "Ir", "P", "P", "Ir", "Ir", "P", "Ir", "Ir", "P", "P", "Ga", "Ga", "Ga", "Ga", "As", "As", "As", "As", "Ga", "Ga", "Ga", "Ga", "P", "P", "P", "P", "Ga", "Ga", "Ga", "Ga", "As", "As", "As", "As", "Ga", "Ga", "Ga", "Ga", "P", "P", "P", "P", "Ga", "Ga", "Ga", "Ga", "As", "As", "As", "As", "Ga", "Ga", "Ga", "Ga", "P", "P", "P", "P", "Ga", "Ga", "Ga", "Ga", "As", "As", "As", "As", "Ga", "Ga", "Ga", "Ga", "Ir", "Ir", "P", "P", "P", "P", "Ir", "Ir", "Ir", "Ir", "Ga", "Ga", "Ga", "Ga", "Ir", "Ir", "Ir", "Ir", "Ir", "Ir", "Ir", "Ir", "Ir", "Ir", "Ir", "Ir", "Ir", "Ir", "Ir", "Ir", "Ir", "Ir", "Ir", "Ir", "Ir", "Ir", "Ir", "Ir", "Ir", "Ir", "Ir", "Ir", "Ir", "Ir"], "cartesian_positions_angstrom": [[0.656, 3.277, -16.181], [-4.645, 8.483, -16.171], [-2.664, 10.477, -16.198], [2.602, 5.231, -16.182], [-1.998, 5.875, -16.131], [-0.032, 7.844, -16.128], [0.322, 5.555, -14.764], [-4.31, 6.234, -14.741], [0.904, 0.925, -14.643], [-2.474, 8.292, -14.644], [-4.946, 10.765, -14.638], [-1.444, 3.514, -14.615], [2.263, 4.947, -13.788], [-6.32, 6.767, -13.747], [-2.006, 5.909, -13.427], [0.022, 7.842, -13.419], [-5.938, 9.751, -12.873], [-0.26, 2.166, -12.343], [-3.749, 9.492, -12.325], [-1.839, 3.929, -12.276], [-1.941, 7.9, -12.235], [-4.268, 6.967, -12.181], [3.329, 3.871, -11.0], [0.883, 3.956, -10.938], [-3.831, 3.889, -10.82], [-3.971, 6.054, -9.814], [-3.896, 9.633, -9.818], [-0.013, 1.955, -9.705], [-0.009, 5.781, -9.636], [-5.896, 5.918, -8.36], [-5.834, 9.762, -8.361], [-2.033, 5.926, -8.296], [-1.989, 1.99, -8.232], [-1.961, 7.892, -6.969], [-5.904, 7.842, -6.961], [1.987, 3.892, -6.979], [-1.982, 3.962, -6.939], [-3.93, 3.931, -5.61], [-3.93, 7.862, -5.61], [0.0, 0.0, -5.61], [0.0, 3.931, -5.61], [-3.93, 5.896, -4.171], [-3.93, 9.827, -4.171], [0.0, 1.965, -4.171], [0.0, 5.896, -4.171], [-1.965, 9.827, -2.731], [-5.896, 9.827, -2.731], [1.965, 5.896, -2.731], [-1.965, 5.896, -2.731], [-1.965, 7.862, -1.39], [-5.896, 7.862, -1.39], [1.965, 3.931, -1.39], [-1.965, 3.931, -1.39], [-3.93, 3.931, -0.048], [-3.93, 7.862, -0.048], [0.0, 0.0, -0.048], [0.0, 3.931, -0.048], [-3.93, 5.896, 1.39], [-3.93, 9.827, 1.39], [0.0, 1.965, 1.39], [0.0, 5.896, 1.39], [-1.965, 9.827, 2.83], [-5.896, 9.827, 2.83], [1.965, 5.896, 2.83], [-1.965, 5.896, 2.83], [-1.965, 7.862, 4.172], [-5.896, 7.862, 4.172], [1.965, 3.931, 4.172], [-1.965, 3.931, 4.172], [-3.93, 3.931, 5.513], [-3.93, 7.862, 5.513], [0.0, 0.0, 5.513], [0.0, 3.931, 5.513], [-4.014, 5.91, 6.982], [-4.006, 9.874, 7.109], [0.15, 1.964, 6.919], [-0.206, 5.86, 6.855], [-2.016, 2.214, 7.851], [-5.905, 5.988, 8.562], [-2.094, 6.023, 8.412], [1.052, 2.455, 9.226], [0.257, 4.87, 9.498], [-4.416, 10.465, 9.655], [-1.882, 3.852, 9.477], [2.522, 4.69, 9.834], [-1.514, 7.837, 9.713], [-4.291, 8.457, 10.771], [-5.847, 6.85, 10.956], [-3.588, 3.483, 10.893], [-0.699, 2.546, 11.062], [-2.263, 7.993, 11.861], [-6.952, 8.758, 12.074], [-3.753, 5.831, 11.817], [0.204, 5.106, 11.995], [-4.986, 10.768, 12.078], [-4.632, 8.339, 13.186], [-1.329, 1.19, 13.372], [0.658, 3.096, 13.426], [-2.658, 10.243, 13.424], [-1.881, 5.729, 13.458], [-3.868, 3.716, 13.466], [-2.281, 7.988, 14.732], [-4.24, 6.026, 14.745], [-4.903, 10.61, 14.781], [-6.848, 8.622, 14.796], [-1.624, 3.439, 14.809], [0.365, 5.382, 14.822], [-4.562, 8.309, 16.089], [-1.965, 5.724, 16.158], [0.684, 3.075, 16.146], [-6.522, 6.336, 16.122], [-3.933, 3.76, 16.155], [-1.28, 1.103, 16.132], [-4.249, 6.037, 17.538], [-1.64, 3.409, 17.511], [-6.839, 8.646, 17.525], [-2.286, 8.002, 17.524], [0.338, 5.396, 17.491], [-4.878, 10.599, 17.497], [-3.912, 3.743, 18.96], [-1.294, 1.125, 18.87], [-6.536, 6.336, 18.877], [-1.95, 5.726, 18.869], [0.676, 3.078, 18.87], [-4.568, 8.317, 18.947]]}, "structure_relaxed_in_r2scan": {"lattice_angstrom": [[3.93, 3.931, 0.0], [-7.861, 7.861, 0.0], [-2.237, 0.098, 36.341]], "species": ["Ir", "Ir", "Ir", "Ir", "Ir", "Ir", "Ir", "Ir", "Ir", "Ir", "Ir", "Ir", "P", "P", "Ir", "Ir", "P", "Ir", "Ir", "P", "P", "Ga", "Ga", "Ga", "Ga", "As", "As", "As", "As", "Ga", "Ga", "Ga", "Ga", "P", "P", "P", "P", "Ga", "Ga", "Ga", "Ga", "As", "As", "As", "As", "Ga", "Ga", "Ga", "Ga", "P", "P", "P", "P", "Ga", "Ga", "Ga", "Ga", "As", "As", "As", "As", "Ga", "Ga", "Ga", "Ga", "P", "P", "P", "P", "Ga", "Ga", "Ga", "Ga", "As", "As", "As", "As", "Ga", "Ga", "Ga", "Ga", "Ir", "Ir", "P", "P", "P", "P", "Ir", "Ir", "Ir", "Ir", "Ga", "Ga", "Ga", "Ga", "Ir", "Ir", "Ir", "Ir", "Ir", "Ir", "Ir", "Ir", "Ir", "Ir", "Ir", "Ir", "Ir", "Ir", "Ir", "Ir", "Ir", "Ir", "Ir", "Ir", "Ir", "Ir", "Ir", "Ir", "Ir", "Ir", "Ir", "Ir", "Ir", "Ir"], "cartesian_positions_angstrom": [[0.669, 3.317, -16.149], [-4.658, 8.515, -16.148], [-2.64, 10.504, -16.159], [2.558, 5.257, -16.145], [-2.01, 5.933, -16.09], [-0.039, 7.888, -16.118], [0.29, 5.595, -14.764], [-4.301, 6.281, -14.728], [0.945, 0.956, -14.648], [-2.521, 8.326, -14.584], [-4.976, 10.846, -14.636], [-1.427, 3.508, -14.576], [2.201, 4.99, -13.723], [-6.352, 6.779, -13.754], [-2.0, 5.934, -13.385], [0.021, 7.895, -13.391], [-5.93, 9.778, -12.861], [-0.258, 2.187, -12.346], [-3.738, 9.528, -12.289], [-1.838, 3.95, -12.259], [-1.91, 7.918, -12.206], [-4.237, 6.962, -12.202], [3.409, 3.751, -10.93], [0.971, 3.904, -10.904], [-3.81, 3.875, -10.786], [-3.96, 6.065, -9.806], [-3.88, 9.329, -9.756], [-0.028, 1.861, -9.708], [-0.018, 5.739, -9.652], [-5.898, 5.93, -8.348], [-5.827, 9.809, -8.365], [-2.02, 5.93, -8.288], [-2.001, 1.984, -8.234], [-1.953, 7.895, -6.96], [-5.905, 7.869, -6.955], [1.977, 3.906, -6.958], [-1.981, 3.96, -6.94], [-3.93, 3.931, -5.61], [-3.93, 7.862, -5.61], [0.0, 0.0, -5.61], [0.0, 3.931, -5.61], [-3.93, 5.896, -4.171], [-3.93, 9.827, -4.171], [0.0, 1.965, -4.171], [0.0, 5.896, -4.171], [-1.965, 9.827, -2.731], [-5.896, 9.827, -2.731], [1.965, 5.896, -2.731], [-1.965, 5.896, -2.731], [-1.965, 7.862, -1.39], [-5.896, 7.862, -1.39], [1.965, 3.931, -1.39], [-1.965, 3.931, -1.39], [-3.93, 3.931, -0.048], [-3.93, 7.862, -0.048], [0.0, 0.0, -0.048], [0.0, 3.931, -0.048], [-3.93, 5.896, 1.39], [-3.93, 9.827, 1.39], [0.0, 1.965, 1.39], [0.0, 5.896, 1.39], [-1.965, 9.827, 2.83], [-5.896, 9.827, 2.83], [1.965, 5.896, 2.83], [-1.965, 5.896, 2.83], [-1.965, 7.862, 4.172], [-5.896, 7.862, 4.172], [1.965, 3.931, 4.172], [-1.965, 3.931, 4.172], [-3.93, 3.931, 5.513], [-3.93, 7.862, 5.513], [0.0, 0.0, 5.513], [0.0, 3.931, 5.513], [-4.014, 5.916, 6.973], [-3.996, 9.873, 7.11], [0.18, 1.965, 6.902], [-0.174, 5.856, 6.865], [-1.983, 2.182, 7.873], [-5.883, 6.006, 8.585], [-2.075, 6.011, 8.402], [1.057, 2.459, 9.206], [0.256, 4.845, 9.553], [-4.409, 10.463, 9.635], [-1.907, 3.86, 9.463], [2.537, 4.691, 9.846], [-1.53, 7.837, 9.672], [-4.287, 8.465, 10.762], [-5.864, 6.91, 10.933], [-3.606, 3.523, 10.873], [-0.697, 2.586, 11.047], [-2.265, 7.954, 11.864], [-6.966, 8.778, 12.097], [-3.838, 5.838, 11.923], [0.228, 5.151, 12.037], [-4.924, 10.772, 12.104], [-4.624, 8.371, 13.139], [-1.333, 1.198, 13.358], [0.656, 3.072, 13.429], [-2.653, 10.253, 13.437], [-1.875, 5.678, 13.46], [-3.87, 3.67, 13.465], [-2.279, 7.97, 14.695], [-4.242, 6.028, 14.706], [-4.899, 10.602, 14.781], [-6.837, 8.605, 14.802], [-1.631, 3.424, 14.803], [0.357, 5.366, 14.833], [-4.55, 8.298, 16.098], [-1.986, 5.721, 16.146], [0.695, 3.064, 16.135], [-6.51, 6.312, 16.122], [-3.934, 3.747, 16.141], [-1.287, 1.103, 16.115], [-4.253, 6.011, 17.545], [-1.628, 3.392, 17.501], [-6.849, 8.633, 17.508], [-2.267, 7.981, 17.51], [0.334, 5.382, 17.486], [-4.879, 10.595, 17.468], [-3.898, 3.726, 18.977], [-1.308, 1.108, 18.861], [-6.546, 6.323, 18.823], [-1.955, 5.714, 18.831], [0.692, 3.066, 18.856], [-4.563, 8.312, 18.923]]}}], "notes_on_the_results": {"notes": ["in cell 3 the two interfaces together are rich in the semiconductor's anions, as the search could choose among a face's endings and add atoms; a real contact with fewer to draw on could have another barrier", "in 2 of its 4 cells the two crystals have mixed, so the interface isn't abrupt: the barrier there is that of the mixed layer found, and not of the contact's own crystal and face, and the interface energy includes the heat of that reaction, as far as this thin cell and short search let it go", "the search could add or remove atoms at the chemical potentials given, as if from a reservoir, and the interface energy includes what that gained; had the two crystals been their only source, with pure elements left over or the alloy's proportions shifted, the same cells would give 1.01 J/m², or less if those elements reacted in turn", "along (001) this ordered alloy is a stack of pure planes, and the search tried only three of each face's four endings, so which parent compound's layer meets the contact, and a surplus of up to a plane, may come from that limit or from only a slight preference"]}, "run_times": ["structure search with the learned potential PET-MAD, 7 runs (125 to 212 atoms): 460 to 999 s each on 16 vCPUs (AMD EPYC, Intel Xeon).", "r²SCAN relaxation in our DFT code, 4 runs (125 to 163 atoms): 182 to 406 s each on 16 vCPUs (AMD EPYC, Intel Xeon).", "r²SCAN single point in our DFT code (138 atoms): 1,167 s on 16 vCPUs (AMD EPYC).", "r²SCAN single point in our DFT code (163 atoms): 307 s on 60 vCPUs (Intel Xeon).", "r²SCAN single point in our DFT code, 2 runs (125 to 135 atoms): 149 to 258 s each on 16 vCPUs (AMD EPYC)."]}